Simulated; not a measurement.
{"formula": "Sr3(BO3)As", "space_group": "P6_3/mmc", "property": "effective masses", "method": {"name": "r²SCAN without spin–orbit coupling or phonons, as the bare bands' conductivity masses, averaged over each edge's carriers at 300 K", "program": "The DFT code and BoltzTraP2 26.3.1", "known_error": "In our tests against HSE06 with spin–orbit coupling, r²SCAN's mean masses were 8% off for the electrons of 12 semiconductors and 13% off for the holes of nine, which were mostly too light."}, "notes": ["A carrier's mass is the harmonic mean over directions.", "The distance to the next band is the least at one k-point, among the states within 0.1 eV of the edge.", "The remaining notes are on the crystal's structure and ground state.", "The gap in r²SCAN is typically 20 to 30% too narrow, by our tests."], "values": {"electron_mass_mₑ": 0.29, "electron_masses_by_direction_mₑ": {"in the ab plane": 0.26, "along c": 0.38}, "electron_density_of_states_mass_mₑ": 0.29, "effective_density_of_conduction_states_at_300_K_per_cm3": 3.9e+18, "conduction_bottom_at": "Γ", "distance_to_the_next_conduction_band_eV": 0.36, "hole_mass_mₑ": 1.1, "hole_masses_by_direction_mₑ": {"in the ab plane": 11, "along c": 0.4}, "hole_density_of_states_mass_mₑ": 6.3, "effective_density_of_valence_states_at_300_K_per_cm3": 4e+20, "valence_top_at": "K", "distance_to_the_next_valence_band_eV": 0.1}, "structure": {"cell": {"a": 5.282, "c": 12.999}, "sites": [["Sr", "2b", 0, 0, 0.25], ["Sr", "4f", "1/3", "2/3", 0.6037], ["B", "2c", "1/3", "2/3", 0.25], ["As", "2a", 0, 0, 0], ["O", "6h", 0.4841, 0.9682, 0.25]], "relaxed_in": "r²SCAN", "starting_structure": "a calculated one, made by putting other elements into a structure from the Materials Project or the Crystallography Open Database and relaxing it with the learned potential PET-OMat"}, "ground_state": {"method": "r²SCAN", "program": "dft", "energy_above_hull_meV_per_atom": 0, "magnetic_order": "none"}, "run_times": {"this_property": ["r²SCAN single point with band energies (16 atoms, 50 k-points, bands at 30 k-points): 14 s on 4 vCPUs (AMD EPYC).", "r²SCAN single point with band energies, 4 runs (16 atoms, 50 k-points): from 10 s (bands at 150 k-points) to 18 s (bands at 320 k-points) on 16 vCPUs (AMD EPYC), summing to 58 s.", "BoltzTraP2, band interpolation and Boltzmann transport (16 atoms, 8 bands, 391 irreducible k-points): 7 s on 4 vCPUs (AMD EPYC).", "Together these used 17 vCPU-minutes."]}}